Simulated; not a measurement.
{"molecule": "Ta(iPr)F4", "what": "How tetrafluoro(isopropyl)tantalum ionises, takes up an electron and breaks into ions, in the gas", "formula": "C3H7F4Ta", "ligands": {"iPr": "isopropyl"}, "about": "Each species is calculated as one molecule in vacuum, in its lowest form found. Molecules are chosen to fill series, and some have never been made.", "series": ["The ions of TaF4X, in the gas", "Ions by the loss of X from TaF4X, in the gas", "Ions by the loss of F from TaF4X, in the gas"], "method": {"program": "PySCF 2.15.1, with density fitting. Our own code converges most of its orbitals, by direct minimisation, moves the atoms, and does some of its sums in a faster order.", "structures": "Relaxed in ωB97X-D3(BJ) and def2-TZVP (def2-SVP on C and H past 12 atoms), with core potentials beyond Kr, and with diffuse s and p functions for an anion. Differences of its forces gave the harmonic vibrations. Hirshfeld's charges and spins rest on spherical, spin-restricted Hartree–Fock atoms in their ground configurations, with fractional fillings.", "search": "A neutral's shapes, conformers and spins were searched with the learned potential OrbMol-v2, and then with DFT. Each ion was relaxed in its likely spins, first in def2-SVP, from the neutral's structure, from forms that the potential proposed and, with up to 8 atoms, from stretched and bent ones. It's the lowest form that any start reached, even if its bonds changed. Other isomers weren't searched for, and may lie lower. For Ta(iPr)F3⁻, a low form with other bonds that the search had passed over was then tried in ωB97M-V. Whatever its spin, such a further form is given only if, with the shared terms, it's over 0.05 eV below the first in ωB97M-V, and below it in another functional too.", "energies": "Differences of single points on those structures, with all electrons and scalar relativity (X2C), in x2c-TZVPPall with diffuse s, p and d functions (on H, x2c-TZVPall with a diffuse s). Each electronic state is the lowest found in ωB97X-D3(BJ), and the other methods start from it. Open shells are unrestricted, and so is a singlet where that was found to lower it. The main method is ωB97M-V, whose VV10 term is added after convergence, and B2GP-PLYP is a double hybrid. Each species has the spin that is lowest in ωB97M-V, unless all three other functionals put another lower. PBE0, and r²SCAN more so, tend to spread a hole or an extra electron too widely, which makes such ions too stable. An anion counts only if it holds its electron, in ωB97M-V and at its own structure, since the energy of one that doesn't depends on the basis.", "shared_terms": "Every method's value includes the same spin–orbit shift, from two-component X2C with Boettger's screening, in a split-valence basis, with 30% exact and 70% non-collinear Slater exchange, whose spin part is scaled where a transition metal's spin would otherwise change. In tests that scaling itself lowered a state by up to 0.14 eV (2% of an ionisation energy), and which states had it isn't recorded. The shift can also miss much of a degenerate level's lowering, which matters most in small radicals of heavy metals. Adiabatic values and thresholds are for 0 K, with the same unscaled zero-point energies. Vertical ones have none. An affinity is positive where the anion lies below the neutral.", "neutrals_whose_search_was_refined_in_PBE0-D3(BJ)_in_dft": ["Ta(iPr)F4", "TaF4", "iPr"]}, "checks_against_measurements": ["On 24 measured vertical ionisation energies of transition metals' compounds (d⁰ and d¹⁰ halides and oxides, metallocenes and two carbonyls), ωB97M-V is off by a mean of 0.22 eV (2.3%), which passes the limit of 5% that was set beforehand, as do its trends. It had no case like this one, so this counts as unchecked.", "On 23 measured adiabatic ionisation energies of transition metals' compounds (small oxides, carbonyls, Cp compounds and three monofluorides), ωB97M-V is off by a mean of 0.22 eV (2.9%), which passes the limit of 5% that was set beforehand, as do its trends. It had no case like this one, so this counts as unchecked.", "On 36 measured adiabatic electron affinities of transition metals' compounds (mostly oxides and carbonyls, with only two halides), ωB97M-V is off by a mean of 0.20 eV (9.8%), which passes the limit of 12% that was set beforehand, as do its trends. It had no case like this one, so this counts as unchecked.", "On 14 measured vertical detachment energies (two thirds of them of metal halides' closed-shell anions), ωB97M-V is off by a mean of 0.13 eV (2.7%), but that is too few to judge. It gave no value for 1 more. Its mean signed error is -2.0%, and its largest is 0.22 eV. Its differences between related molecules are 17% off, and 5 of the 5 that are clearly not zero have the right sign. The other methods' mean errors are PBE0-D3(BJ) 11.1% on 14, r²SCAN-D4 15.0% on 14, B2GP-PLYP-D3(BJ) 5.4% on 14, CCSD(T) 1.2% on 14.", "On 16 measured thresholds of dissociative ionisation (of halomethanes, three hydrides and three carbonyls), ωB97M-V is off by a mean of 0.25 eV (2.1%), which passes the limit of 3% that was set beforehand, as do its trends. It had no case like this one, so this counts as unchecked.", "Vertical affinities and the other thresholds have no check of their own."], "check_of_the_search": "120 of these molecules, of up to 25 atoms, were drawn at random and calculated again from other starts, with twice the search. Of 63 main-group ones, 59 kept their ionisation energies and adiabatic affinity within 0.05 eV (about 0.5% of an ionisation energy), and in 1 a value changed by over 0.2 eV or only one search found the ion. Of 57 with a transition metal, 54 kept their ionisation energies and adiabatic affinity within 0.05 eV (about 0.5% of an ionisation energy), and in none a value changed by over 0.2 eV or only one search found the ion.", "check_in_a_second_code": "Psi4 1.11 repeated ωB97M-V's single points for 56 small molecules drawn at random, from its own first guess and with no search for the electronic state. Of 99 adiabatic ionisation energies and affinities, 88 agree within 0.02 eV (about 0.2% of an ionisation energy, or 1% of an affinity), and 9 differ by over 0.1 eV. In 8 of those Psi4's total energies are the higher, as they would be if it stopped in a higher state. The median difference is 0.3 meV. ", "ionisation": {"vertical_ionisation_energy": {"eV": {"ωB97M-V": 10.47, "PBE0-D3(BJ)": 10.31, "r²SCAN-D4": 10.1, "B2GP-PLYP-D3(BJ)": 10.46}, "agreement": "They agree on its sign, and span 0.37 eV (4% of ωB97M-V's).", "of_which_eV": {"spin–orbit": 0.0}}, "adiabatic_ionisation_energy": {"eV": {"ωB97M-V": 8.99, "PBE0-D3(BJ)": 8.85, "r²SCAN-D4": 8.71, "B2GP-PLYP-D3(BJ)": 8.99}, "agreement": "They agree on its sign, and span 0.28 eV (3% of ωB97M-V's).", "of_which_eV": {"zero-point": -0.05, "spin–orbit": -0.01}}, "the_ion's_relaxation_from_the_neutral's_structure_in_ωB97M-V_eV": -1.41, "the_orbital_that_is_emptied_in_ωB97M-V": {"percent_on": {"C 2p": 53, "Ta 5d": 18, "H 1s": 17, "F 2p": 4, "Ta 6s": 4}, "rms_radius_Å": 1.8, "without_that_electron_it_is_a": "doublet"}}, "attachment": {"vertical_electron_affinity": {"eV": {"ωB97M-V": 0.38, "PBE0-D3(BJ)": 0.38, "r²SCAN-D4": 0.38, "B2GP-PLYP-D3(BJ)": 0.24}, "agreement": "They agree on its sign, and span 0.14 eV (37% of ωB97M-V's).", "of_which_eV": {"spin–orbit": 0.05}}, "adiabatic_electron_affinity": {"eV": {"ωB97M-V": 0.98, "PBE0-D3(BJ)": 0.87, "r²SCAN-D4": 0.81, "B2GP-PLYP-D3(BJ)": 0.87}, "agreement": "They agree on its sign, and span 0.17 eV (17% of ωB97M-V's).", "of_which_eV": {"zero-point": 0.07, "spin–orbit": -0.01}}, "anion's_vertical_detachment_energy": {"eV": {"ωB97M-V": 1.93, "PBE0-D3(BJ)": 1.85, "r²SCAN-D4": 1.75, "B2GP-PLYP-D3(BJ)": 1.79}, "agreement": "They agree on its sign, and span 0.18 eV (9% of ωB97M-V's).", "of_which_eV": {"spin–orbit": 0.03}}, "the_ion's_relaxation_from_the_neutral's_structure_in_ωB97M-V_eV": -0.59, "the_extra_electron's_orbital_in_the_relaxed_anion_in_ωB97M-V": {"percent_on": {"Ta 5d": 68, "F 2p": 11, "Ta 6s": 10, "beyond the free atoms' filled and partly filled shells": 5}, "rms_radius_Å": 1.6, "without_that_electron_it_is_a": "singlet"}}, "breaking": {"a_threshold_is": "The least energy that an electron has to bring, for two parts at rest in their lowest forms. An ion can appear later than that, since no barrier or rate of breaking is calculated, and attachment happens only at the molecule's resonances, which aren't calculated either. A negative threshold means that the step gives out energy. To break a bond into neutrals or an ion pair, an electron usually has to excite the molecule first, which can take several eV more than the energy given. Only the breaks that are listed were calculated, and another, such as one within a ligand or the loss of H2 or HX, may need less.", "breaks": [{"parts": [{"species": "TaF4", "name": "tantalum tetrafluoride", "spins": {"TaF4": "doublet"}, "notes": ["Its ions weren't calculated here."]}, {"species": "iPr", "name": "isopropyl radical", "spins": {"iPr": "doublet", "iPr⁺": "singlet", "iPr⁻": "singlet"}, "in_ωB97M-V_eV": {"adiabatic ionisation energy": 7.24, "adiabatic electron affinity": -0.29}}], "thresholds": [{"bond dissociation energy at 0 K": "Ta(iPr)F4 → TaF4 + iPr", "eV": {"ωB97M-V": 2.7, "PBE0-D3(BJ)": 2.62, "r²SCAN-D4": 2.57, "B2GP-PLYP-D3(BJ)": 2.78}, "agreement": "They agree on its sign, and span 0.21 eV (8% of ωB97M-V's).", "of_which_eV": {"zero-point": -0.16, "spin–orbit": 0.0}}, {"dissociative ionisation": "e⁻ + Ta(iPr)F4 → TaF4 + iPr⁺ + 2 e⁻", "eV": {"ωB97M-V": 9.94, "PBE0-D3(BJ)": 10.0, "r²SCAN-D4": 9.99, "B2GP-PLYP-D3(BJ)": 10.12}, "agreement": "They agree on its sign, and span 0.18 eV (2% of ωB97M-V's).", "of_which_eV": {"zero-point": -0.15, "spin–orbit": 0.0}, "dissociation_energy_of_Ta(iPr)F4⁺_into_these_in_ωB97M-V_eV": 0.95}, {"dissociative attachment": "e⁻ + Ta(iPr)F4 → TaF4 + iPr⁻", "eV": {"ωB97M-V": 2.99, "PBE0-D3(BJ)": 3.03, "r²SCAN-D4": 2.99, "B2GP-PLYP-D3(BJ)": 3.13}, "agreement": "They agree on its sign, and span 0.14 eV (5% of ωB97M-V's).", "of_which_eV": {"zero-point": -0.21, "spin–orbit": 0.0}, "dissociation_energy_of_Ta(iPr)F4⁻_into_these_in_ωB97M-V_eV": 3.98}]}, {"parts": [{"species": "Ta(iPr)F3", "name": "trifluoro(isopropyl)tantalum", "spins": {"Ta(iPr)F3": "doublet", "Ta(iPr)F3⁺": "singlet", "Ta(iPr)F3⁻": "singlet"}, "in_ωB97M-V_eV": {"adiabatic ionisation energy": 6.68, "adiabatic electron affinity, to Ta(iPr)F3⁻ (rearranged)": 1.19}, "notes": ["Ta(iPr)F3 has 1 further Ta–H contact at a bonding distance (2.21 Å).", "Ta(iPr)F3⁻ has 1 stretched or broken Ta–H bond (3.27 Å) and 1 new Ta–H contact at a bonding distance (2.31 Å).", "In the search's def2-SVP, the lowest form with the neutral's bonds is a singlet 0.1 eV higher, which may not be a minimum."]}, {"species": "F", "name": "fluorine atom", "spins": {"F": "doublet", "F⁺": "triplet", "F⁻": "singlet"}, "in_ωB97M-V_eV": {"adiabatic ionisation energy": 17.43, "adiabatic electron affinity": 3.34}}], "thresholds": [{"bond dissociation energy at 0 K": "Ta(iPr)F4 → Ta(iPr)F3 + F", "eV": {"ωB97M-V": 6.04, "PBE0-D3(BJ)": 5.93, "r²SCAN-D4": 6.14, "B2GP-PLYP-D3(BJ)": 6.1}, "agreement": "They agree on its sign, and span 0.21 eV (3% of ωB97M-V's).", "of_which_eV": {"zero-point": -0.09, "spin–orbit": 0.0}}, {"dissociative ionisation": "e⁻ + Ta(iPr)F4 → Ta(iPr)F3⁺ + F + 2 e⁻", "eV": {"ωB97M-V": 12.72, "PBE0-D3(BJ)": 12.57, "r²SCAN-D4": 12.73, "B2GP-PLYP-D3(BJ)": 12.73}, "agreement": "They agree on its sign, and span 0.16 eV (1% of ωB97M-V's).", "of_which_eV": {"zero-point": -0.07, "spin–orbit": -0.03}, "dissociation_energy_of_Ta(iPr)F4⁺_into_these_in_ωB97M-V_eV": 3.73}, {"dissociative ionisation": "e⁻ + Ta(iPr)F4 → Ta(iPr)F3 + F⁺ + 2 e⁻", "eV": {"ωB97M-V": 23.47, "PBE0-D3(BJ)": 23.36, "r²SCAN-D4": 23.66, "B2GP-PLYP-D3(BJ)": 23.47}, "agreement": "They agree on its sign, and span 0.30 eV (1% of ωB97M-V's).", "of_which_eV": {"zero-point": -0.09, "spin–orbit": 0.01}, "dissociation_energy_of_Ta(iPr)F4⁺_into_these_in_ωB97M-V_eV": 14.48}, {"dissociative attachment": "e⁻ + Ta(iPr)F4 → Ta(iPr)F3⁻ (rearranged) + F", "eV": {"ωB97M-V": 4.85, "PBE0-D3(BJ)": 4.95, "r²SCAN-D4": 5.2, "B2GP-PLYP-D3(BJ)": 4.95}, "agreement": "They agree on its sign, and span 0.35 eV (7% of ωB97M-V's).", "of_which_eV": {"zero-point": -0.14, "spin–orbit": 0.0}, "dissociation_energy_of_Ta(iPr)F4⁻_into_these_in_ωB97M-V_eV": 5.84}, {"dissociative attachment": "e⁻ + Ta(iPr)F4 → Ta(iPr)F3 + F⁻", "eV": {"ωB97M-V": 2.7, "PBE0-D3(BJ)": 2.71, "r²SCAN-D4": 2.85, "B2GP-PLYP-D3(BJ)": 2.75}, "agreement": "They agree on its sign, and span 0.15 eV (6% of ωB97M-V's).", "of_which_eV": {"zero-point": -0.09, "spin–orbit": 0.01}, "dissociation_energy_of_Ta(iPr)F4⁻_into_these_in_ωB97M-V_eV": 3.69}, {"ion pair": "e⁻ + Ta(iPr)F4 → Ta(iPr)F3⁺ + F⁻ + e⁻", "eV": {"ωB97M-V": 9.39, "PBE0-D3(BJ)": 9.35, "r²SCAN-D4": 9.44, "B2GP-PLYP-D3(BJ)": 9.38}, "agreement": "They agree on its sign, and span 0.09 eV (1% of ωB97M-V's).", "of_which_eV": {"zero-point": -0.07, "spin–orbit": -0.03}}]}], "notes": ["Some or all of the channels that give an ion of TaF4 are missing here, and they may need much less than those given."]}, "structures": [{"species": "Ta(iPr)F4", "spin": "singlet", "in_ωB97X-D3(BJ)": {"parts": [{"part": "Ta", "count": 1, "Hirshfeld_charge_e": 0.9}, {"part": "iPr", "count": 1, "distances_Å": {"Ta–C": 2.126}, "Hirshfeld_charge_e": 0.0}, {"part": "F", "count": 2, "distances_Å": {"Ta–F": 1.887}, "Hirshfeld_charge_e": -0.24}, {"part": "F", "count": 2, "distances_Å": {"Ta–F": 1.869}, "Hirshfeld_charge_e": -0.22}], "angles_degrees": {"C–Ta–F": [90, 113, 114], "F–Ta–F": [89, 91, 133, 178]}, "zero_point_energy_eV": 2.789, "atoms_Å": "Ta 0.000 0.000 0.000; C 2.316 -1.794 0.265; C 2.061 -0.400 -0.335; C 2.485 -0.290 -1.802; H 1.750 -2.574 -0.270; H 3.385 -2.053 0.185; H 2.047 -1.847 1.333; H 2.593 0.357 0.268; H 2.242 0.696 -2.231; H 3.576 -0.429 -1.894; H 1.990 -1.055 -2.418; F 0.424 0.830 1.641; F -0.896 -1.342 0.944; F -0.426 -0.889 -1.607; F -0.553 1.629 -0.719"}}, {"species": "Ta(iPr)F4⁺", "spin": "doublet", "⟨S²⟩_in_ωB97M-V": 0.75, "starts_relaxed": {"by the learned potential": 24, "by DFT": 3}, "in_ωB97X-D3(BJ)": {"parts": [{"part": "Ta", "count": 1, "Hirshfeld_charge_e": 1.15, "Hirshfeld_spin": 0.17}, {"part": "iPr", "count": 1, "distances_Å": {"Ta–C": 2.505}, "Hirshfeld_charge_e": 0.38, "Hirshfeld_spin": 0.78}, {"part": "F", "count": 3, "distances_Å": {"Ta–F": 1.823}, "Hirshfeld_charge_e": -0.13, "Hirshfeld_spin": 0.01}, {"part": "F", "count": 1, "distances_Å": {"Ta–F": 1.825}, "Hirshfeld_charge_e": -0.13, "Hirshfeld_spin": 0.04}], "angles_degrees": {"C–Ta–F": [81, 83, 177], "F–Ta–F": [97, 98, 116, 119]}, "zero_point_energy_eV": 2.742, "atoms_Å": "Ta 0.000 0.000 0.000; C -2.223 -2.211 -0.777; C -0.740 -2.192 -0.960; C -0.160 -2.224 -2.336; H -2.564 -3.239 -1.025; H -2.742 -1.534 -1.473; H -2.548 -2.029 0.257; H -0.143 -2.680 -0.164; H 0.929 -2.071 -2.362; H -0.338 -3.244 -2.738; H -0.667 -1.530 -3.024; F 1.662 -0.648 -0.374; F -1.038 0.610 -1.373; F -0.804 -0.645 1.504; F 0.488 1.636 0.645"}}, {"species": "Ta(iPr)F4⁻", "spin": "doublet", "⟨S²⟩_in_ωB97M-V": 0.75, "starts_relaxed": {"by the learned potential": 24, "by DFT": 2}, "in_ωB97X-D3(BJ)": {"parts": [{"part": "Ta", "count": 1, "Hirshfeld_charge_e": 0.58, "Hirshfeld_spin": 0.81}, {"part": "iPr", "count": 1, "distances_Å": {"Ta–C": 2.192}, "Hirshfeld_charge_e": -0.32, "Hirshfeld_spin": 0.07}, {"part": "F", "count": 2, "distances_Å": {"Ta–F": 1.958}, "Hirshfeld_charge_e": -0.31, "Hirshfeld_spin": 0.04}, {"part": "F", "count": 2, "distances_Å": {"Ta–F": 1.947}, "Hirshfeld_charge_e": -0.32, "Hirshfeld_spin": 0.02}], "angles_degrees": {"C–Ta–F": [86, 112, 114], "F–Ta–F": [84, 85, 87, 99, 159, 162]}, "zero_point_energy_eV": 2.72, "atoms_Å": "Ta 0.000 0.000 0.000; C 2.905 -1.238 0.161; C 2.145 -0.059 -0.451; C 2.354 0.013 -1.968; H 2.519 -2.192 -0.236; H 3.992 -1.195 -0.064; H 2.782 -1.264 1.255; H 2.522 0.882 0.001; H 1.868 0.900 -2.410; H 3.430 0.050 -2.239; H 1.923 -0.874 -2.464; F 0.513 -0.275 1.870; F -0.569 1.760 0.608; F -0.032 -1.871 -0.574; F -1.138 0.296 -1.553"}}], "run_times": ["ωB97X-D3(BJ) relaxations of a neutral species, with its vibrations, and its single points in four functionals and with spin–orbit coupling, and its ions at that structure, its Hartree–Fock orbitals and its dipole in small fields, in PySCF, 2 runs (14 to 15 atoms): 719 to 1,431 s each on 8 vCPUs (AMD EPYC, Intel Xeon).", "search over the ions' shapes, conformers and spins, with the learned potential OrbMol-v2, 3 runs (10 to 15 atoms): 55 to 86 s each on 4 vCPUs (AMD EPYC).", "ωB97X-D3(BJ) relaxations of a cation, with its vibrations, and its single points in four functionals and with spin–orbit coupling, in PySCF, 2 runs (14 to 15 atoms): 422 to 814 s each on 8 vCPUs (AMD EPYC).", "ωB97X-D3(BJ) relaxations of an anion, with its vibrations, and its single points in four functionals and with spin–orbit coupling, in PySCF, 3 runs (14 to 15 atoms): 390 to 1,558 s each on 8 vCPUs (AMD EPYC, Intel Xeon).", "ωB97X-D3(BJ) relaxations of a neutral species, with its vibrations, and its single points in four functionals and with spin–orbit coupling, in PySCF (5 atoms): 269 s on 4 vCPUs (AMD EPYC).", "ωB97X-D3(BJ) relaxations of a neutral species, with its vibrations, and its single points in four functionals and with spin–orbit coupling, and its ions at that structure, its Hartree–Fock orbitals and its dipole in small fields, in PySCF, 2 runs (1 to 10 atoms): 14 to 272 s each on 4 vCPUs (AMD EPYC).", "ωB97X-D3(BJ) relaxations of a cation, with its vibrations, and its single points in four functionals and with spin–orbit coupling, in PySCF, 2 runs (1 to 10 atoms): 10 to 163 s each on 4 vCPUs (AMD EPYC).", "ωB97X-D3(BJ) relaxations of an anion, with its vibrations, and its single points in four functionals and with spin–orbit coupling, in PySCF, 2 runs (1 to 10 atoms): 13 to 250 s each on 4 vCPUs (AMD EPYC).", "search over shapes, conformers and spins, with the learned potential OrbMol-v2 (14 atoms): 31 s on 4 vCPUs (AMD EPYC)."]}